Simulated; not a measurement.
{"formula": "Rb2NaNpO4", "space_group": "P2/m", "property": "magnetic ground state among collinear orders", "method": {"name": "r²SCAN+U (U = 1 eV on Np)", "program": "dft", "known_error": "Our tests don't give its error for the magnetic order of a compound of Np or Pu, and it can choose the wrong order, or give one to a crystal that really has none."}, "notes": ["The moments are spins alone, and a site's is that within a sphere whose radius is about 0.4 of its atom's shortest bond.", "A label such as O1 counts that element's sites, in the structure's order.", "The values with spin–orbit coupling rest on a further run, with no atom moved and the spins started along c. All the others leave it out. A small change in an actinide's spin doesn't show that the coupling matters little.", "The moments on neptunium are the spins alone, without the orbital moment, which opposes the spin and is usually as large or larger. The real moments on neptunium, and their order, may be quite different, or they may vanish.", "With spin–orbit coupling a gap in r²SCAN+U is usually too narrow, so it needn't be nearer the real one than the gap without."], "caution": "Some of these results are doubtful; see the notes after them.", "structure": {"cell": {"a": 5.995, "b": 3.571, "c": 6.732, "beta": 107.48}, "sites": [["Rb", "1a", 0, 0, 0], ["Rb", "1e", 0.5, 0.5, 0], ["Na", "1f", 0, 0.5, 0.5], ["Np", "1g", 0.5, 0, 0.5], ["O", "2m", 0.2864, 0, 0.6751], ["O", "2n", 0.2929, 0.5, 0.317]], "relaxed_in": "r²SCAN+U (U = 1 eV on Np)", "starting_structure": "a calculated one from the Alexandria database"}, "values": {"magnetic_order": "ferromagnetic", "kind_of_order_is_decided_in_this_method": false, "net_moment_μB_per_formula_unit": 2.0, "magnetisation_T": 0.17, "site_moments_μB": {"Np": 1.75, "O1": -0.1}, "with_spin_orbit": {"sizes_of_spin_moments_μB": {"Np": 1.63}, "net_spin_moment_μB_per_formula_unit": 1.9}, "without_it_on_the_same_k_points": {"sizes_of_spin_moments_μB": {"Np": 1.75}, "net_spin_moment_μB_per_formula_unit": 2.0}, "list_of_orders": [{"order": "spins opposed in none of the Np–Np pairs at 3.57 Å, none at 6.00 Å and all at 6.73 Å", "energy_meV_per_magnetic_atom": 0.0}, {"order": "parallel spins", "energy_meV_per_magnetic_atom": 0}, {"order": "spins opposed in none of the Np–Np pairs at 3.57 Å, none at 6.00 Å and half at 6.73 Å", "energy_meV_per_magnetic_atom": 0.0}, {"order": "spins opposed in none of the Np–Np pairs at 3.57 Å, half at 6.00 Å and all at 6.73 Å", "energy_meV_per_magnetic_atom": 0.1}, {"order": "spins opposed in all of the Np–Np pairs at 3.57 Å, none at 6.00 Å and none at 6.73 Å", "energy_meV_per_magnetic_atom": 9.7}]}, "ground_state": {"method": "r²SCAN+U", "program": "dft", "energy_above_hull_meV_per_atom": 0}, "notes_on_the_results": {"notes": ["By their coarse meshes of k-points, the list's energies can be several meV off.", "The magnetic order is undecided, since the lowest states are too close to rank with confidence. One of them has opposed spins and no net moment, and the values are for another.", "No state is clearly lower than this one, of those found from 13 collinear starts. The list's distances and energies, per Np, are from rougher runs with fewer k-points, on the structure relaxed from parallel spins. With the full k-points, and relaxed only where that promised a gain, the best other state lies 0.1 meV per Np lower. That is so slight that parallel spins are shown by convention. The gap depends on the order: in r²SCAN+U and on the same k-points, another state, with opposed spins and no net moment, has a gap that is 0.07 eV wider. The list leaves out further states, from +0.1 up.", "The electrons with a U may settle in several states, and this is the lowest that a search found in this cell."]}}